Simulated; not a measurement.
{"formula": "Y2RuGa2", "space_group": "C2/m", "property": "Mössbauer parameters", "of": {"nucleus": "99Ru"}, "method": {"name": "r²SCAN", "program": "dft", "known_error": "In our tests its isomer shifts missed 11 measured ones by 0.06 mm/s on average, of a range of 1.9."}, "notes": ["The parameters are for atoms at rest. Velocities are for the γ ray of 89.4 keV. The coupling is eQVzz, for the excited level's tabulated quadrupole moment Q of +231 mb (Stone, IAEA, INDC(NDS)-0833, 2021).", "The isomer shift is against Ru metal, from the density at the nucleus by a straight line that is fitted to the measured shifts of 11 sites. Four of those are complex ions, which we calculated in salts of our own choice. We haven't compared this nucleus's calculated couplings with measured ones.", "Where the asymmetry is near 1, the signs and Vzz's axis say little."], "structure": {"cell": {"a": 10.412, "b": 4.348, "c": 10.53, "beta": 117.96}, "sites": [["Y", "4i", 0.0069, 0, 0.33], ["Y", "4i", 0.1905, 0, 0.1125], ["Ru", "4i", 0.2782, 0, 0.6316], ["Ga", "4i", 0.3507, 0, 0.4331], ["Ga", "4i", 0.4912, 0, 0.1184]], "relaxed_in": "r²SCAN", "starting_structure": "a calculated one from the Alexandria database"}, "values": {"sites": {"Ru": {"isomer_shift_mm_per_s": -0.3, "quadrupole_coupling_mm_per_s": -0.35, "Vzz_1e21_V_per_m2": -4.5, "asymmetry": 0.91, "Vzz_axis": "towards a neighbouring Ga"}}}, "ground_state": {"method": "r²SCAN", "program": "dft", "energy_above_hull_meV_per_atom": 12, "magnetic_order": "none"}, "notes_on_the_results": {"notes": ["By Löwdin's projections, Ru's d orbitals hold 7.51 electrons, and dxy + dx²−y² − (dxz + dyz)/2 − dz² is −0.03, with z along the axis of Vzz. These counts move charge from anions to cations, so they compare only between sites with like neighbours, and to about 0.03 electron. A positive imbalance makes Vzz more positive, but uneven p orbitals, which aren't counted, often outweigh it."]}, "run_times": {"this_property": ["r²SCAN single point with electric field gradients, 2 runs (10 atoms): 23 s (960 k-points) and 50 s (2,304 k-points) on 16 vCPUs (AMD EPYC).", "r²SCAN single point (10 atoms, 480 k-points): 20 s on 16 vCPUs (AMD EPYC).", "Together these used 25 vCPU-minutes."]}}